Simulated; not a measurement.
{"formula": "Sr2NdCu2NbO8", "space_group": "I4/mcm", "property": "surface energy and band edges", "of": {"face": "(1 0 3)", "terminations": ["Cu, with SrO2 (out of SrO3) at 1.05 Å, NdO (out of NdO2) at 1.27 Å, 3 O (out of SrO3) at 1.52 Å and Cu at 2.24 Å beneath it as cut", "Sr (out of SrO3), with O (out of NdO2) at 0.21 Å, O (out of SrO3) at 0.50 Å, Cu at 1.18 Å, Nb at 1.33 Å, SrO3 at 2.21 Å, NdO2 at 2.46 Å, SrO3 at 2.70 Å and Cu at 3.43 Å beneath it as cut"]}, "method": {"name": "r²SCAN on a slab", "program": "our DFT code"}, "notes": ["The cut isn't flat, but goes round some atoms.", "The cut breaks 15.3 Sr–O (2.77 to 2.79 Å), 6.4 Cu–O (1.94 to 2.22 Å), 5.1 Nd–O (2.47 to 2.49 Å) and 2.5 Nb–O (2.00 Å) bonds per nm², for the two new faces together.", "The slab's two sides differ, so its energy and stress are their means, and any pair of numbers is in the order of the terminations.", "The slab is bare and stoichiometric. A learned potential (PET-OMat) chose its cut.", "The remaining notes are on the crystal's structure and ground state.", "Nd is calculated as trivalent, with its 4f electrons held in the core, so their moment and levels are left out. Its PAW file is pslibrary's, regenerated with an added f projector that was set by agreement with VASP.", "r²SCAN can choose the wrong magnetic order, or give one to a crystal that really has none."], "caution": "Some of these results are doubtful; see the notes after them.", "structure": {"cell": {"a": 5.487, "c": 23.42}, "sites": [["Sr", "8g", 0, 0.5, 0.099], ["Nd", "4b", 0, 0.5, 0.25], ["Cu", "8f", 0, 0, 0.1779], ["Nb", "4c", 0, 0, 0], ["O", "8f", 0, 0, 0.0832], ["O", "8h", 0.1852, 0.6852, 0], ["O", "16l", 0.2484, 0.7484, 0.3162]], "relaxed_in": "r²SCAN", "starting_structure": "a calculated one from the Open Quantum Materials Database", "slab": {"atoms": 140, "thickness_A": 22.4, "surface_cell": {"a": 5.49, "b": 14.57, "gamma": 100.9}}}, "values": {"mean_surface_energy_J_per_m2": null, "ionisation_energy_eV": null, "electron_affinity_eV": null}, "ground_state": {"method": "r²SCAN", "program": "our DFT code", "energy_above_hull_meV_per_atom": 0, "magnetic_order_without_4f_moments": "antiferromagnetic"}, "notes_on_the_results": {"notes": ["As cut, the slab has an electric field inside, from a polar cut or from charge that passes between its sides, and it wasn't relaxed. Another termination of this face needn't have one. Such a field tilts a slab's levels, and makes its energy depend on its thickness. So its figures are unreliable, and none is given as a value.", "The remaining notes are on the crystal's structure and ground state.", "Without a U, the gap in r²SCAN of a compound with moments on an open d shell can be several times too narrow."], "on_the_method": {"known_error": "None applies, since it gives no value."}}, "run_times": {"this_property": ["The learned potential PET-OMat, first guess at the structure, which DFT may not use (28 atoms): 9 s on 4 vCPUs (AMD EPYC).", "The learned potential PET-OMat, screening and relaxations of candidate slabs, 6 runs: from 89 s (at most 96 atoms, 1 face) to 5.4 min (at most 200 atoms, 6 faces) on 16 vCPUs, summing to 18 min.", "Our DFT code, r²SCAN relaxation in a fixed cell, 4 runs (6 k-points, spin-polarised, cell with vacuum): from 2.4 min (84 atoms, 7 steps) to 5.7 min (168 atoms, 7 steps) on 16 vCPUs (AMD EPYC), summing to 17 min.", "Our DFT code, r²SCAN single point, 20 runs (spin-polarised): from 33 s (28 atoms, 126 k-points) to 8.8 min (140 atoms, 12 k-points, cell with vacuum) on 16 vCPUs (AMD EPYC), summing to 71 min.", "Our DFT code, r²SCAN single point, 2 runs (140 atoms, spin-polarised, cell with vacuum): 12 min (35 k-points) and 23 min (40 k-points) on 32 vCPUs (Intel Xeon).", "Our DFT code, r²SCAN single point with band energies, 3 runs (spin-polarised): from 11 s (28 atoms, 64 k-points, bands at 1 k-point) to 13 min (168 atoms, 8 k-points, bands at 17 k-points, cell with vacuum) on 16 vCPUs (AMD EPYC), summing to 21 min.", "Our DFT code, r²SCAN single point with band energies (28 atoms, 25 k-points, bands at 1 k-point, spin-polarised): 16 s on 4 vCPUs (AMD EPYC).", "Our DFT code, HSE06 single point with band energies (28 atoms, 25 k-points, bands at 3 k-points, spin-polarised): 9.9 min on 16 vCPUs (AMD EPYC).", "Our DFT code, HSE06 single point (112 atoms, 3 k-points, spin-polarised, cell with vacuum): 5.0 h on 32 vCPUs (Intel Xeon).", "Together these used 215 vCPU-hours.", "These runs were for 6 cuts of its faces together."]}}